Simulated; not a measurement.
{"formula": "Cu2GeF8", "space_group": "C2/m", "property": "magnetic ordering temperature, exchange couplings and magnons", "method": {"name": "r²SCAN+U+rVV10 (U = 3 eV on Cu) fit to collinear orders' energies, with a classical Monte Carlo", "program": "The DFT code and UppASD 6.0.2", "known_error": "Our tests had too few crystals with such spins to give its error."}, "notes": ["The couplings are from the energies of collinear orders, with the relaxed crystal held. 19 runs were made, in cells of up to 22 atoms. The k-meshes have 40 to 75 points.", "The Curie–Weiss temperature is much rougher than an ordering temperature, and can have the wrong sign where couplings compete.", "With the same couplings, quantum spins S would have mean-field and Curie–Weiss temperatures (S + 1)/S times as large as these classical ones.", "With a U the couplings and magnons may still be too strong. Classical spins order too low, which can hide that in the temperature.", "The remaining notes are on the crystal's structure and ground state.", "In our tests on five chlorides and bromides, the gap in r²SCAN with a U was up to 1.5 eV too narrow. We have tested no fluoride, whose gap may be several eV too narrow.", "r²SCAN+U+rVV10 can choose the wrong magnetic order, or give one to a crystal that really has none."], "caution": "Some of these results are doubtful; see the notes after them.", "values": {"neel_temperature_K": null}, "structure": {"cell": {"a": 7.84, "b": 7.089, "c": 4.697, "beta": 103.6}, "sites": [["Cu", "4i", 0.3218, 0, 0.528], ["Ge", "2a", 0, 0, 0], ["F", "4i", 0.1624, 0, 0.7821], ["F", "4i", 0.4439, 0, 0.2352], ["F", "8j", 0.1267, 0.1723, 0.2417]], "relaxed_in": "r²SCAN+U+rVV10 (U = 3 eV on Cu)", "starting_structure": "a calculated one from the Alexandria database"}, "ground_state": {"method": "r²SCAN+U+rVV10", "program": "dft", "energy_above_hull_meV_per_atom": 86, "magnetic_order": "antiferromagnetic"}, "notes_on_the_results": {"notes": ["Without a U, this fit gave KCuF₃ five times its measured temperature, so with spins on Cu none of the figures below is given as a value.", "They are fitted to E = −Σ J e·e over pairs of unit vectors, so a positive J favours parallel spins. There are 10 couplings, out to 7.1 Å, which take in those of longer bonds. The fit has no separate term for 2 bonds within that reach, the shortest at 5.99 Å, so their couplings are either missing or taken in by others. The fit misses the energies by 0.00 meV per spin, where those energies span 4.9 meV per spin. The spins are Cu 1.0 μB, by the orders' net moments.", "The chief couplings in meV, each with the first atom's number of such neighbours and how their spins lie: Cu–Cu +3.84 (1 at 2.87 Å, parallel), +0.02 (2 at 3.71 Å, parallel), −0.98 (1 at 4.65 Å, opposed), +0.03 (2 at 4.70 Å, opposed), 0.00 (1 at 4.99 Å, parallel), 0.00 (4 at 5.29 Å, parallel), +0.01 (2 at 5.98 Å, opposed), −0.05 (1 at 6.19 Å, opposed), 0.00 (4 at 6.43 Å, opposed), 0.00 (2 at 7.09 Å, parallel).", "All of one atom's couplings add up to: Cu +4.83 meV. In such a sum each counts as positive where it favours this order. In the model, parallel spins lie 0.95 meV per spin above this order, with the structure held.", "In the model this order is stable against every small turn, so no spiral, canting or other order lies lower.", "In a classical Monte Carlo (UppASD) it orders at 2.6 K, against 19 K in mean field. In one direction its order has next to no stiffness, since its layers or chains are hardly coupled or since couplings cancel, and a lone layer or chain of such spins never quite orders. So the Monte Carlo's figure is only an estimate: the temperature at which the order spreads across the finite sample that was simulated, or across one of its layers. Whether and where the real crystal orders would depend on its anisotropy and on quantum fluctuations, which are left out. The Curie–Weiss temperature is +11 K for these classical spins.", "Magnons, by UppASD's linear spin-wave theory without anisotropy: their band is 17 meV wide, and long waves travel at 1.2 km/s in the fastest direction and 0.11 in the slowest."]}, "run_times": {"this_property": ["r²SCAN+U+rVV10 single point, 17 runs (22 atoms, spin-polarised): from 7 s to 15 s (both of those: 45 k-points) on 16 vCPUs (AMD EPYC), summing to 2.9 min.", "r²SCAN+U+rVV10 single point, 2 runs (11 atoms, 75 k-points, spin-polarised): 14 to 20 s each on 4 vCPUs (AMD EPYC).", "UppASD, classical Heisenberg Monte Carlo temperature scan with the model's ground state and spin waves (4 spins and 40 couplings per cell, supercells of some thousands of spins): 20 s on 16 vCPUs (AMD EPYC).", "Together these used 54 vCPU-minutes."]}}